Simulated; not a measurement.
{"series": "on amorphous SiO₂ with 4.1 OH per nm²: GaMe₃ loses one Me after another, the first as it arrives from the gas", "what_changes": "the number of ligands already lost", "about": "These values are gathered from the members' own records, and the series may have further members that aren't given here. A pair of members is compared in the methods that have both. The methods disagree on it if two put it in opposite orders, each by more than any stated margin, and it's otherwise too close to tell if one is within that margin. Signs are counted likewise. A percentage is null where the mean size is within the margin. Agreement between methods doesn't show that they're right.", "quantities": [{"quantity": "the barrier from the lowest earlier minimum on the surface to the saddle, in eV", "methods_and_checks": ["Plane-wave PAW DFT on slabs in the DFT code, with no zero-point terms. A learned potential proposed the structures, r²SCAN+rVV10 converged them, and any other method is a single point on those. This sort of step missed our check against measurements. Against 4 measured apparent activation energies, of silanes with silica's OH and of water with Al–CH₃, with zero-point terms added, r²SCAN+rVV10 was off by 0.27 eV on average (31% of their mean size), and too low in 2. On the same structures the error was 0.26 eV (30%) in HSE06-D3(BJ), 0.28 eV (33%) in rev-vdW-DF2, 0.48 eV (56%) in RPBE. Of 5 differences over 0.3 eV between those cases, r²SCAN+rVV10 had the right sign in 3, and was off by 0.45 eV (55%) on average. One reference was measured in supercritical CO₂, and one is our slope through two measured rates. No barrier of a metal precursor, or on a nitride, was checked. As a rough test of energies, one molecule's ligand exchanges in r²SCAN+rVV10 released this share of a whole cycle's measured heat, which includes the film's condensation: 72% for Al₂O₃. RPBE has no dispersion term, so can put a state that dispersion binds, as it does a large adsorbed molecule, far too high. The methods' agreement is therefore also counted without it. A value “on a cluster” is a hybrid's on the slab, corrected to the named method on a cluster that is cut from it, and so isn't independent of that hybrid's."], "members": [{"member": "1", "note": "Its first exchange was kept to paired silanols, and so may be at another site than that exchange's own record has. It lies at whichever site of one amorphous patch its own search chose, so a difference from another member can be that of their sites.", "r²SCAN+rVV10": 1.25, "CCSD(T) on a cluster": 1.43, "HSE06-D3(BJ)": 1.29, "rev-vdW-DF2": 1.24, "RPBE": 1.24, "ωB97M-V": 1.42}, {"member": "2", "note": "Its own record lists a doubt. Its step draws two distant sites together, and its energies may be far lower at a closer pair. Its first exchange was kept to paired silanols, and so may be at another site than that exchange's own record has. It lies at whichever site of one amorphous patch its own search chose, so a difference from another member can be that of their sites.", "r²SCAN+rVV10": 2.27, "CCSD(T) on a cluster": 2.5, "HSE06-D3(BJ)": 2.39, "rev-vdW-DF2": 2.26, "RPBE": 2.28, "ωB97M-V": 2.49}], "agreement": {"margin": 0.03, "all methods but CCSD(T) on a cluster and RPBE": {"on_each_member's_sign": {"agree": 2, "disagree": 0}, "on_each_pair's_order": {"agree": 1, "disagree": 0}}, "all methods": {"on_each_member's_sign": {"agree": 2, "disagree": 0}, "on_each_pair's_order": {"agree": 1, "disagree": 0}}, "HSE06-D3(BJ) against r²SCAN+rVV10": {"on_each_member's_sign": {"agree": 2, "disagree": 0}, "on_each_pair's_order": {"agree": 1, "disagree": 0}, "mean_difference": 0.08, "mean_absolute_difference_as_percent_of_the_mean_size": 4.5, "mean_absolute_difference_in_changes_between_members_as_percent_of_their_mean_size": 7.8}, "rev-vdW-DF2 against r²SCAN+rVV10": {"on_each_member's_sign": {"agree": 2, "disagree": 0}, "on_each_pair's_order": {"agree": 1, "disagree": 0}, "mean_difference": -0.01, "mean_absolute_difference_as_percent_of_the_mean_size": 0.6, "mean_absolute_difference_in_changes_between_members_as_percent_of_their_mean_size": 0.0}, "ωB97M-V against r²SCAN+rVV10": {"on_each_member's_sign": {"agree": 2, "disagree": 0}, "on_each_pair's_order": {"agree": 1, "disagree": 0}, "mean_difference": 0.195, "mean_absolute_difference_as_percent_of_the_mean_size": 11.1, "mean_absolute_difference_in_changes_between_members_as_percent_of_their_mean_size": 4.9}, "CCSD(T) on a cluster against r²SCAN+rVV10": {"on_each_member's_sign": {"agree": 2, "disagree": 0}, "on_each_pair's_order": {"agree": 1, "disagree": 0}, "mean_difference": 0.205, "mean_absolute_difference_as_percent_of_the_mean_size": 11.6, "mean_absolute_difference_in_changes_between_members_as_percent_of_their_mean_size": 4.9}, "RPBE against r²SCAN+rVV10": {"on_each_member's_sign": {"agree": 2, "disagree": 0}, "on_each_pair's_order": {"agree": 1, "disagree": 0}, "mean_difference": 0.0, "mean_absolute_difference_as_percent_of_the_mean_size": 0.6, "mean_absolute_difference_in_changes_between_members_as_percent_of_their_mean_size": 2.0}}}, {"quantity": "the largest rise on the whole way from the reactants to the products, any desorption included, in eV", "methods_and_checks": ["Plane-wave PAW DFT on slabs in the DFT code, with no zero-point terms. A learned potential proposed the structures, r²SCAN+rVV10 converged them, and any other method is a single point on those. This sort of step missed our check against measurements. Against 4 measured apparent activation energies, of silanes with silica's OH and of water with Al–CH₃, with zero-point terms added, r²SCAN+rVV10 was off by 0.27 eV on average (31% of their mean size), and too low in 2. On the same structures the error was 0.26 eV (30%) in HSE06-D3(BJ), 0.28 eV (33%) in rev-vdW-DF2, 0.48 eV (56%) in RPBE. Of 5 differences over 0.3 eV between those cases, r²SCAN+rVV10 had the right sign in 3, and was off by 0.45 eV (55%) on average. One reference was measured in supercritical CO₂, and one is our slope through two measured rates. No barrier of a metal precursor, or on a nitride, was checked. As a rough test of energies, one molecule's ligand exchanges in r²SCAN+rVV10 released this share of a whole cycle's measured heat, which includes the film's condensation: 72% for Al₂O₃. RPBE has no dispersion term, so can put a state that dispersion binds, as it does a large adsorbed molecule, far too high. The methods' agreement is therefore also counted without it. A value “on a cluster” is a hybrid's on the slab, corrected to the named method on a cluster that is cut from it, and so isn't independent of that hybrid's."], "members": [{"member": "1", "note": "Its first exchange was kept to paired silanols, and so may be at another site than that exchange's own record has. It lies at whichever site of one amorphous patch its own search chose, so a difference from another member can be that of their sites.", "r²SCAN+rVV10": 1.25, "CCSD(T) on a cluster": 1.43, "HSE06-D3(BJ)": 1.29, "rev-vdW-DF2": 1.24, "RPBE": 1.24, "ωB97M-V": 1.42}, {"member": "2", "note": "Its own record lists a doubt. Its step draws two distant sites together, and its energies may be far lower at a closer pair. Its first exchange was kept to paired silanols, and so may be at another site than that exchange's own record has. It lies at whichever site of one amorphous patch its own search chose, so a difference from another member can be that of their sites.", "r²SCAN+rVV10": 2.27, "CCSD(T) on a cluster": 2.5, "HSE06-D3(BJ)": 2.39, "rev-vdW-DF2": 2.26, "RPBE": 2.28, "ωB97M-V": 2.49}], "agreement": {"margin": 0.03, "all methods but CCSD(T) on a cluster and RPBE": {"on_each_member's_sign": {"agree": 2, "disagree": 0}, "on_each_pair's_order": {"agree": 1, "disagree": 0}}, "all methods": {"on_each_member's_sign": {"agree": 2, "disagree": 0}, "on_each_pair's_order": {"agree": 1, "disagree": 0}}, "HSE06-D3(BJ) against r²SCAN+rVV10": {"on_each_member's_sign": {"agree": 2, "disagree": 0}, "on_each_pair's_order": {"agree": 1, "disagree": 0}, "mean_difference": 0.08, "mean_absolute_difference_as_percent_of_the_mean_size": 4.5, "mean_absolute_difference_in_changes_between_members_as_percent_of_their_mean_size": 7.8}, "rev-vdW-DF2 against r²SCAN+rVV10": {"on_each_member's_sign": {"agree": 2, "disagree": 0}, "on_each_pair's_order": {"agree": 1, "disagree": 0}, "mean_difference": -0.01, "mean_absolute_difference_as_percent_of_the_mean_size": 0.6, "mean_absolute_difference_in_changes_between_members_as_percent_of_their_mean_size": 0.0}, "ωB97M-V against r²SCAN+rVV10": {"on_each_member's_sign": {"agree": 2, "disagree": 0}, "on_each_pair's_order": {"agree": 1, "disagree": 0}, "mean_difference": 0.195, "mean_absolute_difference_as_percent_of_the_mean_size": 11.1, "mean_absolute_difference_in_changes_between_members_as_percent_of_their_mean_size": 4.9}, "CCSD(T) on a cluster against r²SCAN+rVV10": {"on_each_member's_sign": {"agree": 2, "disagree": 0}, "on_each_pair's_order": {"agree": 1, "disagree": 0}, "mean_difference": 0.205, "mean_absolute_difference_as_percent_of_the_mean_size": 11.6, "mean_absolute_difference_in_changes_between_members_as_percent_of_their_mean_size": 4.9}, "RPBE against r²SCAN+rVV10": {"on_each_member's_sign": {"agree": 2, "disagree": 0}, "on_each_pair's_order": {"agree": 1, "disagree": 0}, "mean_difference": 0.0, "mean_absolute_difference_as_percent_of_the_mean_size": 0.6, "mean_absolute_difference_in_changes_between_members_as_percent_of_their_mean_size": 2.0}}}, {"quantity": "the reaction energy, in eV", "methods_and_checks": ["Plane-wave PAW DFT on slabs in the DFT code, with no zero-point terms. A learned potential proposed the structures, r²SCAN+rVV10 converged them, and any other method is a single point on those. This sort of step missed our check against measurements. Against 4 measured apparent activation energies, of silanes with silica's OH and of water with Al–CH₃, with zero-point terms added, r²SCAN+rVV10 was off by 0.27 eV on average (31% of their mean size), and too low in 2. On the same structures the error was 0.26 eV (30%) in HSE06-D3(BJ), 0.28 eV (33%) in rev-vdW-DF2, 0.48 eV (56%) in RPBE. Of 5 differences over 0.3 eV between those cases, r²SCAN+rVV10 had the right sign in 3, and was off by 0.45 eV (55%) on average. One reference was measured in supercritical CO₂, and one is our slope through two measured rates. No barrier of a metal precursor, or on a nitride, was checked. As a rough test of energies, one molecule's ligand exchanges in r²SCAN+rVV10 released this share of a whole cycle's measured heat, which includes the film's condensation: 72% for Al₂O₃. RPBE has no dispersion term, so can put a state that dispersion binds, as it does a large adsorbed molecule, far too high. The methods' agreement is therefore also counted without it. A value “on a cluster” is a hybrid's on the slab, corrected to the named method on a cluster that is cut from it, and so isn't independent of that hybrid's."], "members": [{"member": "1", "note": "Its first exchange was kept to paired silanols, and so may be at another site than that exchange's own record has. It lies at whichever site of one amorphous patch its own search chose, so a difference from another member can be that of their sites.", "r²SCAN+rVV10": -0.15, "HSE06-D3(BJ)": -0.13, "rev-vdW-DF2": -0.17, "RPBE": -0.46, "ωB97M-V": -0.17}, {"member": "2", "note": "Its own record lists a doubt. Its step draws two distant sites together, and its energies may be far lower at a closer pair. Its first exchange was kept to paired silanols, and so may be at another site than that exchange's own record has. It lies at whichever site of one amorphous patch its own search chose, so a difference from another member can be that of their sites.", "r²SCAN+rVV10": 1.45, "CCSD(T) on a cluster": 1.44, "HSE06-D3(BJ)": 1.55, "rev-vdW-DF2": 1.37, "RPBE": 1.09, "ωB97M-V": 1.49}], "agreement": {"margin": 0.03, "all methods but RPBE and CCSD(T) on a cluster": {"on_each_member's_sign": {"agree": 2, "disagree": 0}, "on_each_pair's_order": {"agree": 1, "disagree": 0}}, "all methods": {"on_each_member's_sign": {"agree": 2, "disagree": 0}, "on_each_pair's_order": {"agree": 1, "disagree": 0}}, "HSE06-D3(BJ) against r²SCAN+rVV10": {"on_each_member's_sign": {"agree": 2, "disagree": 0}, "on_each_pair's_order": {"agree": 1, "disagree": 0}, "mean_difference": 0.06, "mean_absolute_difference_as_percent_of_the_mean_size": 7.5, "mean_absolute_difference_in_changes_between_members_as_percent_of_their_mean_size": 5.0}, "rev-vdW-DF2 against r²SCAN+rVV10": {"on_each_member's_sign": {"agree": 2, "disagree": 0}, "on_each_pair's_order": {"agree": 1, "disagree": 0}, "mean_difference": -0.05, "mean_absolute_difference_as_percent_of_the_mean_size": 6.2, "mean_absolute_difference_in_changes_between_members_as_percent_of_their_mean_size": 3.7}, "ωB97M-V against r²SCAN+rVV10": {"on_each_member's_sign": {"agree": 2, "disagree": 0}, "on_each_pair's_order": {"agree": 1, "disagree": 0}, "mean_difference": 0.01, "mean_absolute_difference_as_percent_of_the_mean_size": 3.8, "mean_absolute_difference_in_changes_between_members_as_percent_of_their_mean_size": 3.8}, "RPBE against r²SCAN+rVV10": {"on_each_member's_sign": {"agree": 2, "disagree": 0}, "on_each_pair's_order": {"agree": 1, "disagree": 0}, "mean_difference": -0.335, "mean_absolute_difference_as_percent_of_the_mean_size": 41.9, "mean_absolute_difference_in_changes_between_members_as_percent_of_their_mean_size": 3.1}}}]}